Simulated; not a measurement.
{"formula": "Na4ZnMnO6", "space_group": "C2", "property": "magnetic ground state among collinear orders", "method": {"name": "r²SCAN+U (U = 1.7 eV on Mn)", "program": "dft", "known_error": "On oxides and halides with a U in our tests, it told rightly whether a magnet has a net moment or is an antiferromagnet in 158 of 184, missed measured ordered moments by 0.3 μB on average, and gave an order to 10 of 11 that really have none. Its competing phases and elements may have used any of our builds. Put on one zero, their energies agreed within 0.13 meV per atom in nine of ten, but about one magnetic run in fifty ended in another state."}, "notes": ["The moments are spins alone, and a site's is that within a sphere whose radius is about 0.4 of its atom's shortest bond.", "A label such as O1 counts that element's sites, in the structure's order.", "In our tests on oxides, the gap in r²SCAN with a U missed measured ones by 0.5 eV on average, and was about as often too wide as too narrow."], "caution": "Some of these results are doubtful; see the notes after them.", "structure": {"cell": {"a": 5.335, "b": 9.202, "c": 5.595, "beta": 109.24}, "sites": [["Na", "2a", 0, 0, 0], ["Na", "2a", 0, 0.3155, 0], ["Na", "2a", 0, 0.665, 0], ["Na", "2b", 0, 0.1588, 0.5], ["Zn", "2b", 0, 0.8241, 0.5], ["Mn", "2b", 0, 0.4928, 0.5], ["O", "4c", 0.1956, 0.6496, 0.707], ["O", "4c", 0.2274, 0.4754, 0.2984], ["O", "4c", 0.2426, 0.3518, 0.7026]], "relaxed_in": "r²SCAN+U (U = 1.7 eV on Mn)", "starting_structure": "a calculated one from the Open Quantum Materials Database"}, "values": {"magnetic_order": "ferromagnetic", "kind_of_order_is_decided_in_this_method": true, "net_moment_μB_per_formula_unit": 5.0, "magnetisation_T": 0.45, "site_moments_μB": {"Zn": 0.2, "Mn": 2.56, "O1": 0.24, "O2": 0.33, "O3": 0.29}, "list_of_orders": [{"order": "parallel spins", "energy_meV_per_magnetic_atom": 0}, {"order": "spins opposed in none of the Mn–Mn pairs at 5.32 Å, none at 5.34 Å and all at 5.60 Å", "energy_meV_per_magnetic_atom": 1.2}, {"order": "spins opposed in half of the Mn–Mn pairs at 5.32 Å, none at 5.34 Å and all at 5.60 Å", "energy_meV_per_magnetic_atom": 22}, {"order": "spins opposed in all of the Mn–Mn pairs at 5.32 Å, none at 5.34 Å and all at 5.60 Å", "energy_meV_per_magnetic_atom": 44}]}, "ground_state": {"method": "r²SCAN+U", "program": "dft", "energy_above_hull_meV_per_atom": 77}, "notes_on_the_results": {"notes": ["By their coarse meshes of k-points, the list's energies can be several meV off.", "This is the lowest state found from 12 collinear starts. The list's distances and energies, per Mn, are from rougher runs with fewer k-points, on the structure relaxed from parallel spins. With the full k-points, and relaxed only where that promised a gain, the best other state lies 1.2 meV per Mn higher. The list leaves out further states, from +45 up.", "The electrons with a U may settle in several states, and this is the lowest that a search found in this cell."]}}